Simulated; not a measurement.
{"formula": "Ce3Ni2Ga2", "space_group": "Pbcm", "property": "relaxed structure and formation energy", "method": {"name": "r²SCAN", "program": "dft", "known_error": "On alloys and other crystals with few anions or none in our tests, it missed measured formation enthalpies by 0.05 eV per atom and volumes by 1.5% on average. Its competing phases and elements may have used any of our builds. Put on one zero, their energies agreed within 0.13 meV per atom in nine of ten, but about one magnetic run in fifty ended in another state."}, "notes": ["A learned potential took the relaxation's first steps, and DFT finished it. No distortion of lower symmetry was looked for, except any that an order of spins or orbitals brings, so the crystal may be unstable against one.", "The hull is built from a list of measured and predicted phases of these elements, in the same method. Most of those were relaxed by a learned potential and then loosely by DFT, which in a few left the potential's cell as it was.", "In our tests the cohesive energies of 22 transition metals missed by 0.4 eV per atom on average, and a compound carries its elements' errors in proportion.", "The states at the Fermi level are averaged over about 0.1 eV.", "A label such as Ce1 counts that element's sites, in the structure's order.", "The formation energy is relative to fcc Ce, ferromagnetic fcc Ni and α-Ga.", "Our list of phases has no other structure of this formula, so none was compared.", "r²SCAN leaves the 4f electron of trivalent Ce at the Fermi level, which can make an insulator a metal. A partly filled 4f shell has several states in r²SCAN, and a calculation can end in one that is up to 0.1 eV per atom above the lowest.", "r²SCAN can give a metal moments that are too large, or that the real one lacks, and can choose the wrong order.", "The moment on Ce is the spin alone, without the orbital moment, which opposes the spin and is usually larger."], "caution": "Some of these results are doubtful; see the notes after them.", "structure": {"cell": {"a": 5.64, "b": 8.128, "c": 12.753}, "sites": [["Ce", "4d", 0.1494, 0.2445, 0.25], ["Ce", "8e", 0.3419, 0.5983, 0.0943], ["Ni", "8e", 0.1148, 0.5352, 0.5873], ["Ga", "4c", 0.1495, 0.25, 0], ["Ga", "4d", 0.3408, 0.8932, 0.25]], "relaxed_in": "r²SCAN", "before_relaxation": {"source": "a calculated one from the Materials Project", "space_group": "Pbcm", "cell": {"a": 5.644, "b": 8.145, "c": 12.505}, "sites": [["Ce", "4d", 0.1418, 0.2492, 0.25], ["Ce", "8e", 0.3396, 0.6023, 0.0932], ["Ni", "8e", 0.12, 0.5348, 0.5899], ["Ga", "4c", 0.1573, 0.25, 0], ["Ga", "4d", 0.3594, 0.8983, 0.25]]}}, "values": {"formation_energy_eV_per_atom": -0.505, "energy_above_hull_meV_per_atom": 40, "cohesive_energy_eV_per_atom": 4.35, "band_gap_eV": 0.0, "states_at_fermi_level_per_eV_per_atom": 1.3, "unenhanced_sommerfeld_coefficient_mJ_per_K2_per_mol_of_atoms": 3.05, "density_g_per_cm3": 7.69, "volume_Å3_per_atom": 20.88, "magnetic_order": "ferromagnetic", "kind_of_order_is_decided_in_this_method": false, "net_moment_μB_per_formula_unit": 3.0, "dimensions_of_bonding": 3, "is_polar": false, "nearest_neighbours_Å": {"Ni–Ga": 2.5, "Ce–Ni": 2.7, "Ce–Ga": 3.02}, "neighbours": {"Ce1": "5 Ga at 3.02 to 3.19 Å, 4 Ni (2 at 3.08 and 2 at 3.12 Å) and 6 Ce (2 at 3.61, 2 at 3.66 and 2 at 3.69 Å)", "Ce2": "4 Ni (2 at 2.70 to 2.80 and 2 at 3.24 to 3.25 Å), 5 Ga at 3.11 to 3.35 Å and 6 Ce at 3.39 to 3.97 Å", "Ni": "3 Ga (1 at 2.50, 1 at 2.55 and 1 at 2.58 Å), 1 Ni at 2.64 Å and 6 Ce at 2.70 to 3.25 Å", "Ga1": "4 Ni (2 at 2.55 and 2 at 2.58 Å) and 8 Ce (2 at 3.19, 4 at 3.26 and 2 at 3.35 Å) [distorted icosahedron]", "Ga2": "2 Ni at 2.50 Å (112° apart) and 7 Ce at 3.02 to 3.15 Å"}, "lowest_mixture_of_other_formulas": [{"formula": "CeNiGa", "space_group": "P-62m", "share_of_atoms": 0.429, "formation_energy_eV_per_atom": -0.602, "structure_is_from": "the Materials Project"}, {"formula": "CeGa", "space_group": "Cmcm", "share_of_atoms": 0.286, "formation_energy_eV_per_atom": -0.618, "structure_is_from": "the Materials Project"}, {"formula": "CeNi", "space_group": "Fd-3m", "share_of_atoms": 0.286, "formation_energy_eV_per_atom": -0.386, "structure_is_from": "Alexandria"}], "energy_above_that_mixture_meV_per_atom": 40}, "notes_on_the_results": {"notes": ["The magnetic order is undecided, since the lowest states are too close to rank with confidence."]}, "run_times": {"relaxation_and_ground_state": ["The learned potential PET-OMat, first guess at the structure, which DFT may not use (28 atoms): 10 s on 4 vCPUs (AMD EPYC).", "r²SCAN single point (28 atoms, 16 k-points, spin-polarised): 73 s on 4 vCPUs (Intel Xeon).", "r²SCAN single point, 70 runs: from 9 s (28 atoms, 105 k-points, light settings) to 6.4 min (28 atoms, 105 k-points, spin-polarised, light settings) on 16 vCPUs, summing to 2.7 h.", "r²SCAN relaxation, 3 runs (28 atoms, spin-polarised, 5 steps): from 2.9 min (105 k-points) to 8.0 min (168 k-points) on 16 vCPUs (AMD EPYC), summing to 17 min.", "r²SCAN single point with band energies (28 atoms, 168 k-points, bands at 102 k-points, spin-polarised): 2.6 min on 16 vCPUs (AMD EPYC).", "Together these used 48 vCPU-hours."]}}